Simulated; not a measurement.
{"film": "amorphous In–Ga oxide (In:Ga = 2:1)", "defect": "two H in an oxygen vacancy", "series": "Pairs of H in oxygen vacancies in amorphous In–Ga oxide (In:Ga = 2:1), from site to site", "method": "Plane-wave PAW DFT in our DFT code, at the one k-point (¼, ¼, ¼) and at the film's own fixed lattice. r²SCAN found the structures, with the middle of a smooth cutoff at 330 eV in the searches and then at 540 eV. HSE06, DD-PBE0 and HISS are single points at those structures, at 510 eV. DD-PBE0 has 1/ε∞ = 0.259 of exact exchange, by the film's calculated ε∞, and HISS is a double range-separated hybrid. An even number of electrons was relaxed without spin, and then tested for a lower magnetic state in r²SCAN, but in the hybrids only at saddles with a narrow gap. \"HSE06, relaxed\" is no single point, but has each structure converged again in HSE06. At each charge DFT relaxed starting structures about the site, and for a full shell that stayed there a learned potential proposed more. The lowest form at the site was taken, which needn't be the lowest in the cell. Where hops were searched, it then settled, step by step, into any lower minimum that it reaches with its electrons kept, either over less than 0.2 eV or, if that minimum is no hop away, by a way no higher than its lowest hop. Values are for the settled form unless they say otherwise. At charge 0 only forms with both H on metals were searched, and others may lie lower. At +2, which was searched less widely, the pair is H₂, or one H on metal with a hydroxyl near it. A formation energy has the Fermi level at the conduction edge, counts O from ½O₂ and H from ½H₂ at rest, and has Kumagai and Oba's correction for a charge's images. A level (q/q′) is the Fermi level at which those charges tie. Levels are counted from the same method's conduction edge in the perfect cell, with its atoms at rest, so a negative one is in the gap and a positive one in the band. That edge is at Γ, from a 2×2×2 mesh. Electrons that spread over more than a quarter of the atoms are the band's, and give no value. Atoms' shares and charges, lengths and harmonic wavenumbers are r²SCAN's. A free energy adds the ideal gas and three modes for each atom that comes or goes, and no other change in the film's vibrations or edges. To see whether the glass itself had relaxed, each full shell's form was undone, with any missing O put back in the best of up to 25 holes. A form one hop away wasn't, and may include such a gain. It's the end of one of the lowest few hops, and others may end lower. In, Ga and Zn count as bonded to O within 2.65, 2.35 and 2.5 Å, and to H within 2.45, 2.2 and 2.25. A bond to O is broken or made if it passes that by 0.15 Å on both sides. Coordinates are in Å from the O, the vacant site, the H or the middle of two H.", "film's_making": "The film is modelled by 8 cubic, periodic and stoichiometric cells of 180 atoms, with no surface and no hydrogen of their own. A learned potential cooled each from a melt, at 10 K/ps from 1,900 to 700 K, at no pressure. r²SCAN relaxed the cells to zero pressure, though a cube keeps a shear stress of about 1 GPa, and aged them: it put a vacancy (neutral, and +2) or a proton at each O, or a hydride beside each metal atom, relaxed, undid that and relaxed again, and kept any form that was over 0.04 eV lower with no O–O or metal–metal bond. A wider search can still find lower ones. A sputtered or ALD film isn't made so, and its structure may differ.", "known_errors": "At 34 sites r²SCAN's search was repeated with twice the effort and another seed. Of their 60 forms, 49 kept their energy within 0.05 eV. Seven came out lower, by up to 0.4 eV (about 30% of r²SCAN's gap), and four higher, by up to 0.75. Forms in five compositions were relaxed again in cells eight times as large, in r²SCAN at the lower cutoff and with no new search. Some bare vacancies then gave their electrons to the band, and fell by 0.4 to 1.5 eV (30% of r²SCAN's gap or more), so the small cell can hold forms that a film wouldn't. They were all three neutral ones whose filled level lay within 0.3 eV of the conduction edge, three of 13 from there to 0.7, and seven of nine at +1 within 0.6, but none of 13 deeper forms. With electrons kept at the defect, 39 levels moved by 0.05 eV (root mean square; 4% of that gap), and 81 formation energies by 0.06, but 20 others, in which more than five atoms move over 0.5 Å, by 0.18 (15%). At the same structures, 16 r²SCAN levels differed in VASP by 0.04 eV, and 40 formation energies by 0.07 (root mean squares; 3 and 5% of the gap). From each method's conduction edge, 29 levels lay on average 0.57 eV higher in r²SCAN than in the RPA with G₀W₀'s edge, and 0.40 higher in HSE06 (19 and 14% of G₀W₀'s gap). DD-PBE0's and HISS's differed from the RPA's by 2 and 5% of it (root mean squares), though their gaps are 17% wider.", "lab_check": "We found no measured thermodynamic level or formation energy of this defect in an amorphous film, so those and their trends with composition are unchecked. HSE06's gap of amorphous InGaZnO₄ is 21% under measured ones, and DD-PBE0's and HISS's are 8 to 9% over.", "cell": {"atoms": "In48 Ga24 O108", "side_Å": 13.25, "film's_density_g/cm³": 6.44}, "site": "cell 1, site 134 (In3Ga), an O that was chosen at random, apart from its cell's others", "that_O_in_the_perfect_film": {"its_metals_(and_how_many_O_each_has)": "Ga at 1.90 Å (5 O), In at 2.14 Å (6 O), In at 2.20 Å (6 O), In at 2.43 Å (6 O)", "Bader_charge_e": -1.32, "electron's_potential_energy_over_the_mean_at_O_eV": 0.1}, "cell's_gap_eV": {"r²SCAN": 1.44, "HSE06": 2.44, "DD-PBE0": 3.22, "HISS": 3.4, "HSE06, relaxed": 2.55}, "calculated_static_permittivity_in_the_correction": 14.8, "charges": [{"charge": "+2", "starting_structures": "31, of which 1 went to another place or bonding", "hydrogen_is": "one H on metal and a hydroxyl", "hydrogen": [{"nearest_O_Å": 2.484, "its_metals": "In at 1.89 Å (5 O), In at 1.96 Å (5 O)", "other_H_Å": 4.432, "Bader_charge_e": -0.48}, {"nearest_O_Å": 1.025, "next_O_Å": 1.54, "between_those_O_Å": 2.56, "nearest_O's_metals": "In at 2.08 Å (4 O), In at 2.14 Å (6 O)", "other_H_Å": 4.432, "Bader_charge_e": 0.63}], "from_the_chosen_site_Å": 2.29, "film's_change": {"furthest_move": "O by 0.77 Å", "move_over_0.5_Å": "2 O", "bonds_broken": "1 In–O"}, "atoms_within_3.5_Å_xyz": "In -0.43 0.74 0.34; O 1.40 -0.26 -0.77; O -1.26 -0.22 -1.27; O -0.33 -0.86 1.84; H 1.09 1.71 0.90; H -1.09 -1.71 -0.90; In 0.39 0.31 -2.70; O -1.00 2.70 -0.49; O -1.31 1.44 2.20; Ga 2.17 -1.92 -0.63; O -0.99 -2.71 -0.72; In 2.64 1.49 -0.28; Ga 0.71 -2.28 2.25; O 1.52 2.21 -2.04; Ga -1.95 -0.40 2.81", "H's_wavenumbers_cm⁻¹": [2568, 1378, 1344, 1117, 1036, 660], "formation_energy_eV": {"r²SCAN": 1.67, "HSE06": 1.65, "DD-PBE0": 2.33, "HISS": 2.53, "HSE06, relaxed": 1.78}, "of_which_the_images'_correction_in_r²SCAN_eV": 0.35, "to_add_for_a_free_energy_eV": {"for its O, against 0.2 bar of O₂": {"100 °C": -0.39}, "for its H, against 0.05 bar of H₂": {"100 °C": 0.74}, "note": "Those two gases can't be in equilibrium together. In H₂, water sets a far lower potential for O, which wasn't calculated."}}, {"charge": "+1", "starting_structures": "2, of which 2 gave electrons to the conduction band", "no_form": "r²SCAN found none here, and the hybrids weren't tried."}, {"charge": "0", "starting_structures": "39", "hydrogen_is": "two H on metals", "hydrogen": [{"nearest_O_Å": 2.459, "its_metals": "Ga at 1.62 Å (4 O), In at 2.17 Å (5 O)", "other_H_Å": 2.284, "Bader_charge_e": -0.47}, {"nearest_O_Å": 2.54, "its_metals": "In at 1.88 Å (5 O), In at 1.96 Å (5 O)", "other_H_Å": 2.284, "Bader_charge_e": -0.49}], "from_the_chosen_site_Å": 0.25, "film's_change": {"furthest_move": "O by 0.36 Å", "bonds_made": "1 In–O"}, "atoms_within_3.5_Å_xyz": "H -0.05 -0.63 0.95; H 0.05 0.63 -0.95; Ga -0.62 0.82 1.39; In -1.44 -0.58 -1.30; O -2.39 0.09 0.50; In 1.65 0.31 -1.89; O 1.32 1.23 1.80; In 2.02 -0.78 1.59; O -0.69 2.60 0.64; O 0.43 -1.49 -2.36; O -1.54 -2.38 0.00; O 2.76 -0.61 -0.37; O -2.05 1.41 -2.14; Ga -1.50 2.78 -0.99; O -1.31 0.97 3.08", "H's_wavenumbers_cm⁻¹": [1593, 1412, 1101, 1060, 880, 590], "formation_energy_eV": {"r²SCAN": 4.21, "HSE06": 4.0, "DD-PBE0": 4.0, "HISS": 4.18, "HSE06, relaxed": 3.94}, "to_add_for_a_free_energy_eV": {"for its O, against 0.2 bar of O₂": {"100 °C": -0.39}, "for its H, against 0.05 bar of H₂": {"100 °C": 0.64, "250 °C": 0.89}, "note": "Those two gases can't be in equilibrium together. In H₂, water sets a far lower potential for O, which wasn't calculated."}}], "level_(+2/0)_from_the_conduction_edge_eV": {"r²SCAN": 1.27, "HSE06": 1.17, "DD-PBE0": 0.83, "HISS": 0.83, "HSE06, relaxed": 1.08}, "stable_charge_at_the_conduction_edge,_before_any_hop": {"r²SCAN": "+2", "HSE06": "+2", "DD-PBE0": "+2", "HISS": "+2", "HSE06, relaxed": "+2"}, "those_methods_agree_on_it": true, "repeats": [{"method": "Exact exchange with RPA correlation in our DFT code, on r²SCAN's orbitals, with a screening cutoff of 200 eV and at the same k-point and structures. The program warns of so coarse a mesh, but in one InGaZnO₄ cell a 2×2×2 one moved a level and two barriers by under 0.01 eV (about 1% of a barrier). The gap and the edge are G₀W₀'s, on r²SCAN, with a 2×2×2 mesh and a screening cutoff of 100 eV, and the images' correction is r²SCAN's.", "cell's_gap_eV": 2.74, "level_(+2/0)_from_the_conduction_edge_eV": 0.72}], "note_on_the_runs": "A run of rough relaxations has up to four, with the time of all and the steps of the longest.", "run_times": ["rough r²SCAN relaxations of a search, in our DFT code, 22 runs (180 to 181 atoms): 85 to 695 s each on 8 vCPUs (AMD EPYC).", "relaxations with a learned potential, and not DFT, 2 runs (181 atoms): 4 to 7 s each on one shared H100.", "r²SCAN relaxation and single point, in our DFT code, 2 runs (181 atoms): 168 to 229 s each on 8 vCPUs (AMD EPYC).", "single points in HSE06, DD-PBE0, HISS, with the search for lower states, in our DFT code, 3 runs (180 to 181 atoms): 39 to 48 s each on one H200.", "HSE06 relaxation and single point, in our DFT code, 3 runs (180 to 181 atoms): 21 to 24 s each on one H200.", "r²SCAN force constants by finite differences, in our DFT code, 3 runs (180 to 181 atoms): 180 to 523 s each on 8 vCPUs (AMD EPYC).", "the molecule O₂ in each method, in our DFT code (2 atoms): 82 s on one H200.", "the molecule H₂ in each method, in our DFT code (2 atoms): 61 s on one H200.", "single point with r²SCAN, then GW, in our DFT code (180 atoms): 38 s on one H200.", "single point with r²SCAN, then the RPA, in our DFT code, 2 runs (181 atoms): 100 s each on one H200.", "rough r²SCAN relaxations of a search, in our DFT code (180 atoms): 18 s on one H200.", "r²SCAN relaxation and single point, in our DFT code (180 atoms): 16 s on one H200.", "single points in r²SCAN, HSE06, DD-PBE0, HISS, with the search for lower states, in our DFT code (180 atoms): 141 s on one H200.", "single points in HSE06, with the search for lower states, in our DFT code (180 atoms): 38 s on one H200."]}